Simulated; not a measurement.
{"formula": "YIrGe2", "space_group": "Immm", "property": "shifts of the vibrations at Γ with pressure", "method": {"name": "harmonic modes at Γ, from force constants by perturbation theory in r²SCAN, in cells with 2% less and more volume, with the shape and atoms relaxed", "program": "The DFT code, with our own scripts for the modes and their slopes", "known_error": "In our only test on a metal, Sb, the slope was nearly twice the measured one, while in 14 insulators without moments, half of 62 measured slopes, all under 10 cm⁻¹ per GPa, were met within 0.4."}, "notes": ["A Grüneisen parameter is −d ln ν/d ln V, and a slope is that times the frequency over the bulk modulus, both at zero pressure and 0 K.", "In our tests, two codes' Grüneisen parameters differed by up to 0.15 for lines above 170 cm⁻¹, and mostly by up to 0.4 for those from 90 to 150, and none under 90 was compared. For a line near 90 cm⁻¹ that pressure softens fast, they were −5.9 and −4.4.", "In our tests on 20 non-magnetic metals in r²SCAN, 1.5 times the k-points along each axis changed the highest line's Grüneisen parameter by 3% or less in 18, and by 10 and 14% in the other two.", "The k-points can move a metal's low modes far: in our tests a denser mesh raised one by half in one metal, and made a large imaginary one real in another.", "The values leave out spin–orbit coupling."], "caution": "Some of these results are doubtful; see the notes after them.", "structure": {"cell": {"a": 4.267, "b": 8.836, "c": 16.075}, "sites": [["Y", "4g", 0, 0.2396, 0], ["Y", "4i", 0, 0, 0.2058], ["Ir", "8l", 0, 0.2485, 0.3546], ["Ge", "4i", 0, 0, 0.4224], ["Ge", "4j", 0.5, 0, 0.0767], ["Ge", "8l", 0, 0.346, 0.201]], "relaxed_in": "r²SCAN", "starting_structure": "a calculated one from the Materials Project"}, "values": {"highest_mode_slope_cm-1_per_GPa": 3.5, "highest_mode_gruneisen_parameter": 1.74, "least_gruneisen_parameter_of_modes_from_50_cm-1": 0.2, "modes": [{"frequency_cm-1": 67, "symmetry": "B2g", "allowed_in": "Raman", "gruneisen_parameter": 1.3, "slope_cm-1_per_GPa": 0.7, "kinetic_energy_and_motion": "Ge 50%, Ir 49%"}, {"frequency_cm-1": 80, "symmetry": "Au", "allowed_in": "neither Raman nor infrared", "gruneisen_parameter": 1.5, "slope_cm-1_per_GPa": 0.9, "kinetic_energy_and_motion": "Ir 82%, Ge 18%"}, {"frequency_cm-1": 81, "symmetry": "B2u", "allowed_in": "infrared", "gruneisen_parameter": 1.2, "slope_cm-1_per_GPa": 0.7, "kinetic_energy_and_motion": "Ir 71%, Ge 28%"}, {"frequency_cm-1": 85, "symmetry": "B3u", "allowed_in": "infrared", "gruneisen_parameter": 0.5, "slope_cm-1_per_GPa": 0.3, "kinetic_energy_and_motion": "Ge 73%, Y 15%"}, {"frequency_cm-1": 89, "symmetry": "B1g", "allowed_in": "Raman", "gruneisen_parameter": 1.0, "slope_cm-1_per_GPa": 0.7, "kinetic_energy_and_motion": "Ir 71%, Y 16%"}, {"frequency_cm-1": 90, "symmetry": "B2g", "allowed_in": "Raman", "gruneisen_parameter": 0.2, "slope_cm-1_per_GPa": 0.1, "kinetic_energy_and_motion": "Ge 74%, Ir 15%"}, {"frequency_cm-1": 93, "symmetry": "B3g", "allowed_in": "Raman", "gruneisen_parameter": 1.2, "slope_cm-1_per_GPa": 0.8, "kinetic_energy_and_motion": "Ir 70%, Ge 29%"}, {"frequency_cm-1": 94, "symmetry": "Ag", "allowed_in": "Raman", "gruneisen_parameter": 1.8, "slope_cm-1_per_GPa": 1.3, "kinetic_energy_and_motion": "Y 94%"}, {"frequency_cm-1": 100, "symmetry": "B3u", "allowed_in": "infrared", "gruneisen_parameter": 2.5, "slope_cm-1_per_GPa": 1.9, "kinetic_energy_and_motion": "Y 44%, Ge 43%"}, {"frequency_cm-1": 102, "symmetry": "B1u", "allowed_in": "infrared", "gruneisen_parameter": 1.3, "slope_cm-1_per_GPa": 1.0, "kinetic_energy_and_motion": "Ge 58%, Y 23%, Ir 19%"}, {"frequency_cm-1": 107, "symmetry": "B2g", "allowed_in": "Raman", "gruneisen_parameter": 0.8, "slope_cm-1_per_GPa": 0.7, "kinetic_energy_and_motion": "Ge 66%, Y 19%, Ir 16%"}, {"frequency_cm-1": 110, "symmetry": "B3g", "allowed_in": "Raman", "gruneisen_parameter": 2.4, "slope_cm-1_per_GPa": 1.9, "kinetic_energy_and_motion": "Y 82%"}, {"frequency_cm-1": 111, "symmetry": "B2u", "allowed_in": "infrared", "gruneisen_parameter": 1.6, "slope_cm-1_per_GPa": 1.4, "kinetic_energy_and_motion": "Y 70%, Ge 30%"}, {"frequency_cm-1": 113, "symmetry": "B1g", "allowed_in": "Raman", "gruneisen_parameter": 3.0, "slope_cm-1_per_GPa": 2.6, "kinetic_energy_and_motion": "Y 84%"}, {"frequency_cm-1": 118, "symmetry": "B1u", "allowed_in": "infrared", "gruneisen_parameter": 2.6, "slope_cm-1_per_GPa": 2.3, "kinetic_energy_and_motion": "Y 77%, Ge 22%"}, {"frequency_cm-1": 124, "symmetry": "Ag", "allowed_in": "Raman", "gruneisen_parameter": 1.8, "slope_cm-1_per_GPa": 1.7, "kinetic_energy_and_motion": "Y 47%, Ir 30%, Ge 23%"}, {"frequency_cm-1": 127, "symmetry": "B3g", "allowed_in": "Raman", "gruneisen_parameter": 1.1, "slope_cm-1_per_GPa": 1.1, "kinetic_energy_and_motion": "Ir 77%, Ge 16%"}, {"frequency_cm-1": 129, "symmetry": "B3u", "allowed_in": "infrared", "gruneisen_parameter": 2.0, "slope_cm-1_per_GPa": 1.9, "kinetic_energy_and_motion": "Y 55%, Ge 36%"}, {"frequency_cm-1": 131, "symmetry": "B3g", "allowed_in": "Raman", "gruneisen_parameter": 1.6, "slope_cm-1_per_GPa": 1.6, "kinetic_energy_and_motion": "Y 49%, Ge 46%"}, {"frequency_cm-1": 131, "symmetry": "B2u", "allowed_in": "infrared", "gruneisen_parameter": 1.7, "slope_cm-1_per_GPa": 1.7, "kinetic_energy_and_motion": "Y 43%, Ir 30%, Ge 27%"}, {"frequency_cm-1": 134, "symmetry": "Ag", "allowed_in": "Raman", "gruneisen_parameter": 1.1, "slope_cm-1_per_GPa": 1.1, "kinetic_energy_and_motion": "Ir 78%, Ge 19%"}, {"frequency_cm-1": 137, "symmetry": "B1u", "allowed_in": "infrared", "gruneisen_parameter": 1.8, "slope_cm-1_per_GPa": 1.9, "kinetic_energy_and_motion": "Ir 41%, Y 38%, Ge 21%"}, {"frequency_cm-1": 150, "symmetry": "Ag", "allowed_in": "Raman", "gruneisen_parameter": 1.9, "slope_cm-1_per_GPa": 2.1, "kinetic_energy_and_motion": "Ir 57%, Y 36%"}, {"frequency_cm-1": 159, "symmetry": "B1u", "allowed_in": "infrared", "gruneisen_parameter": 1.9, "slope_cm-1_per_GPa": 2.3, "kinetic_energy_and_motion": "Ir 65%, Ge 29%; stretches Ir–Ge"}, {"frequency_cm-1": 164, "symmetry": "B2u", "allowed_in": "infrared", "gruneisen_parameter": 1.2, "slope_cm-1_per_GPa": 1.4, "kinetic_energy_and_motion": "Ge 53%, Y 32%; stretches Ir–Ge"}, {"frequency_cm-1": 171, "symmetry": "Ag", "allowed_in": "Raman", "gruneisen_parameter": 1.92, "slope_cm-1_per_GPa": 2.5, "kinetic_energy_and_motion": "Ge 79%, Ir 17%; stretches Ir–Ge"}, {"frequency_cm-1": 172, "symmetry": "B2g", "allowed_in": "Raman", "gruneisen_parameter": 1.7, "slope_cm-1_per_GPa": 2.2, "kinetic_energy_and_motion": "Y 58%, Ge 37%"}, {"frequency_cm-1": 174, "symmetry": "B1u", "allowed_in": "infrared", "gruneisen_parameter": 1.65, "slope_cm-1_per_GPa": 2.2, "kinetic_energy_and_motion": "Ge 79%; stretches Ir–Ge"}, {"frequency_cm-1": 181, "symmetry": "B3u", "allowed_in": "infrared", "gruneisen_parameter": 1.93, "slope_cm-1_per_GPa": 2.6, "kinetic_energy_and_motion": "Y 58%, Ge 36%"}, {"frequency_cm-1": 189, "symmetry": "B3g", "allowed_in": "Raman", "gruneisen_parameter": 1.51, "slope_cm-1_per_GPa": 2.1, "kinetic_energy_and_motion": "Ge 73%, Y 25%; stretches Ir–Ge"}, {"frequency_cm-1": 191, "symmetry": "B1u", "allowed_in": "infrared", "gruneisen_parameter": 1.69, "slope_cm-1_per_GPa": 2.4, "kinetic_energy_and_motion": "Ge 77%, Y 19%"}, {"frequency_cm-1": 191, "symmetry": "B3g", "allowed_in": "Raman", "gruneisen_parameter": 1.17, "slope_cm-1_per_GPa": 1.7, "kinetic_energy_and_motion": "Ge 61%, Y 31%"}, {"frequency_cm-1": 221, "symmetry": "Ag", "allowed_in": "Raman", "gruneisen_parameter": 2.38, "slope_cm-1_per_GPa": 4.0, "kinetic_energy_and_motion": "Ge 93%; stretches Ge–Ge"}, {"frequency_cm-1": 224, "symmetry": "B2u", "allowed_in": "infrared", "gruneisen_parameter": 1.76, "slope_cm-1_per_GPa": 3.0, "kinetic_energy_and_motion": "Ge 72%; stretches Ir–Ge"}, {"frequency_cm-1": 230, "symmetry": "Ag", "allowed_in": "Raman", "gruneisen_parameter": 1.76, "slope_cm-1_per_GPa": 3.0, "kinetic_energy_and_motion": "Ge 81%; stretches Ge–Ge"}, {"frequency_cm-1": 232, "symmetry": "B2u", "allowed_in": "infrared", "gruneisen_parameter": 1.75, "slope_cm-1_per_GPa": 3.0, "kinetic_energy_and_motion": "Ge 79%, Y 17%; stretches Ir–Ge"}, {"frequency_cm-1": 236, "symmetry": "B1u", "allowed_in": "infrared", "gruneisen_parameter": 1.62, "slope_cm-1_per_GPa": 2.9, "kinetic_energy_and_motion": "Ge 79%; stretches Ge–Ge and Ir–Ge"}, {"frequency_cm-1": 237, "symmetry": "B3g", "allowed_in": "Raman", "gruneisen_parameter": 1.83, "slope_cm-1_per_GPa": 3.3, "kinetic_energy_and_motion": "Ge 91%; stretches Ir–Ge"}, {"frequency_cm-1": 243, "symmetry": "B3g", "allowed_in": "Raman", "gruneisen_parameter": 1.87, "slope_cm-1_per_GPa": 3.4, "kinetic_energy_and_motion": "Ge 76%, Ir 23%; stretches Ir–Ge"}, {"frequency_cm-1": 247, "symmetry": "B2u", "allowed_in": "infrared", "gruneisen_parameter": 1.97, "slope_cm-1_per_GPa": 3.6, "kinetic_energy_and_motion": "Ge 76%, Ir 22%; stretches Ir–Ge"}, {"frequency_cm-1": 250, "symmetry": "Au", "allowed_in": "neither Raman nor infrared", "gruneisen_parameter": 1.64, "slope_cm-1_per_GPa": 3.1, "kinetic_energy_and_motion": "Ge 82%, Ir 18%; stretches Ir–Ge"}, {"frequency_cm-1": 252, "symmetry": "B3u", "allowed_in": "infrared", "gruneisen_parameter": 1.73, "slope_cm-1_per_GPa": 3.3, "kinetic_energy_and_motion": "Ge 78%, Ir 15%; stretches Ir–Ge"}, {"frequency_cm-1": 257, "symmetry": "B1g", "allowed_in": "Raman", "gruneisen_parameter": 1.65, "slope_cm-1_per_GPa": 3.2, "kinetic_energy_and_motion": "Ge 84%, Ir 16%; stretches Ir–Ge"}, {"frequency_cm-1": 263, "symmetry": "Ag", "allowed_in": "Raman", "gruneisen_parameter": 2.45, "slope_cm-1_per_GPa": 4.8, "kinetic_energy_and_motion": "Ge 94%; stretches Ge–Ge"}, {"frequency_cm-1": 265, "symmetry": "B2g", "allowed_in": "Raman", "gruneisen_parameter": 1.74, "slope_cm-1_per_GPa": 3.5, "kinetic_energy_and_motion": "Ge 74%; stretches Ir–Ge"}], "bulk_modulus_GPa": 133, "percent_change_of_axes_for_1_percent_of_volume": {"a": 0.35, "b": 0.3, "c": 0.35}}, "ground_state": {"method": "r²SCAN", "program": "dft", "energy_above_hull_meV_per_atom": 0, "magnetic_order": "none"}, "notes_on_the_results": {"notes": ["If it's really a metal, free electrons largely hide the infrared lines.", "A separate calculation of its harmonic spectrum, by frozen waves, found no imaginary mode at its own wavevectors."]}, "run_times": {"this_property": ["r²SCAN relaxation in a fixed cell, 6 runs (16 atoms, 288 k-points): from 16 s (3 steps) to 59 s (5 steps) on 16 vCPUs, summing to 3.6 min.", "r²SCAN DFPT Γ-point phonons with their ground state, 3 runs (16 atoms, 288 k-points): 28 to 81 min each on 16 vCPUs, summing to 2.5 h.", "Together these used 40 vCPU-hours."]}}